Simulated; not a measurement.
{"formula": "Mg2SiO4", "space_group": "Pnma", "property": "relaxed structure and ground state", "method": {"name": "revPBE", "program": "dft", "in_general": "The crystal is relaxed with density functional theory in a plane-wave PAW code, using revPBE, a GGA functional, with spin. DFT starts from a learned potential's guess (PET-MAD or PET-OMat) where that lies near the starting structure, and from the starting structure too where the guess goes far. A few collinear magnetic orders are tried wherever a moment survives, and the relaxation keeps the starting symmetry unless such an order lowers it. All this is at 0 K, for perfectly ordered crystals, without zero-point energy, spin–orbit coupling, a Hubbard U or long-range dispersion forces."}, "values": {"volume_Å3_per_atom": 10.98, "density_g_per_cm3": 3.04, "formation_energy_eV_per_atom": -2.659, "band_gap_eV": 4.63, "least_direct_gap_eV": 4.63, "magnetic_order": "none"}, "structure": {"cell": {"a": 10.43, "b": 6.101, "c": 4.831}, "sites": [["Mg", "4a", 0, 0, 0], ["Mg", "4c", 0.2221, 0.25, 0.4926], ["Si", "4c", 0.4066, 0.25, 0.9251], ["O", "4c", 0.0524, 0.25, 0.7226], ["O", "4c", 0.4086, 0.25, 0.2642], ["O", "8d", 0.1624, 0.5341, 0.2777]], "relaxed_in": "revPBE", "starting_structure": "a measured one from the Crystallography Open Database", "before_relaxation": {"space_group": "Pnma", "cell": {"a": 10.201, "b": 5.983, "c": 4.755}, "sites": [["Mg", "4a", 0, 0, 0], ["Mg", "4c", 0.2227, 0.25, 0.4915], ["Si", "4c", 0.406, 0.25, 0.9264], ["O", "4c", 0.0531, 0.25, 0.7211], ["O", "4c", 0.4084, 0.25, 0.2653], ["O", "8d", 0.1627, 0.5332, 0.2778]]}}, "measured": ["Measured at an unlisted temperature: a = 10.201 Å, b = 5.983 Å and c = 4.755 Å (Yamazaki and Toraya, Journal of Applied Crystallography, 1999; COD 9014297). The relaxed volume is 5.9% larger. In the measured cell, the relaxed fractional coordinates put every atom within 0.01 Å of its measured place."], "notes_on_the_results": {"notes": ["Relaxed Mg₂SiO₄: space group Pnma, 28 atoms in the primitive cell, 10.98 Å³ per atom, 3.04 g/cm³", "Neighbours: Mg1 has 6 O (2 at 2.10, 2 at 2.13 and 2 at 2.17 Å) [MgO₆ octahedron, angles 75 to 105°]. Mg2 has 6 O at 2.09 to 2.26 Å [MgO₆ octahedron, angles 71 to 110°]. Si has 4 O (1 at 1.64, 2 at 1.66 and 1 at 1.68 Å) [SiO₄ tetrahedron, angles 102 to 116°]. O1 has 1 Si at 1.68 Å and 3 Mg (1 at 2.09 and 2 at 2.10 Å). O2 has 1 Si at 1.64 Å and 3 Mg (2 at 2.13 and 1 at 2.24 Å). O3 has 1 Si at 1.66 Å and 3 Mg (1 at 2.11, 1 at 2.17 and 1 at 2.26 Å). The shortest Mg–Si distance is 2.74 Å, Mg–Mg 3.05 Å and Si–Si 3.69 Å.", "Formation energy: −2.659 eV per atom, from hcp Mg (space group P6_3/mmc), Si (space group Fd-3m) and O₂ molecules.", "Magnetism: no moments survive from a start with parallel spins.", "Band gap (revPBE): 4.63 eV, direct, at Γ."]}, "run_times": {"this_calculation": ["revPBE single point, 2 runs (28 atoms): 17 s (120 k-points) and 29 s (36 k-points, spin-polarised) on 4 vCPUs (Intel Xeon).", "revPBE relaxation (28 atoms, 36 k-points, 6 steps): 55 s on 4 vCPUs (Intel Xeon).", "revPBE single point with band energies (28 atoms, 36 k-points, bands at 72 k-points): 8 s on 16 vCPUs (AMD EPYC).", "revPBE single point with band energies (28 atoms, 36 k-points, bands at 4 k-points): 15 s on 4 vCPUs (Intel Xeon).", "Together these used 9.9 vCPU-minutes."]}}